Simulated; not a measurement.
{"formula": "TmPt2Si2", "space_group": "I4/mmm", "property": "surface energy and work function", "of": {"face": "(0 0 1)", "termination": "half a plane of Tm, with Si at 1.15 Å beneath it as cut"}, "method": {"name": "r²SCAN on a slab", "program": "our DFT code", "known_error": "In our r²SCAN tests, work functions were 0.2 eV too low on average and up to 0.7 (37 faces of 16 crystals), and five elements' mean surface energies within 21% of measurement; compounds' are untested."}, "notes": ["The surface stress is rough: in our test on one face of a metal, it went from 0.8 to 1.9 N/m with the mesh and the thickness.", "The cut leaves half of one plane on each side, and a face that ends in a whole plane can have very different values.", "The cut breaks 23.3 Tm–Pt (3.20 Å), 23.3 Tm–Si (3.15 Å) and 5.8 Si–Si (2.29 Å) bonds per nm², for the two new faces together.", "The slab is bare and stoichiometric. A learned potential (PET-OMat) chose its cut and starting positions, from which r²SCAN relaxed it. A reconstruction may have been missed, and no other thickness was tried.", "The values leave out spin–orbit coupling.", "The remaining notes are on the crystal's structure and ground state.", "A real form can lie above another if it is made at high pressure or temperature. DFT can also misrank two forms, as r²SCAN puts rutile above anatase, and hcp Co above bcc.", "Tm is calculated as trivalent, with its 4f electrons held in the core, so their moment and levels are left out. Its PAW file is pslibrary's, regenerated with an added f projector that was set by agreement with VASP.", "The ground state's values with spin–orbit coupling are our DFT code's without it, plus the changes that VASP finds in r²SCAN, since our DFT code can't add it with our PAW files that hold 4f electrons in the core."], "caution": "The crystal's structure or ground state is in some doubt; see the notes after the results.", "structure": {"cell": {"a": 4.147, "c": 9.767}, "sites": [["Tm", "2a", 0, 0, 0], ["Pt", "4d", 0, 0.5, 0.25], ["Si", "4e", 0, 0, 0.3825]], "relaxed_in": "r²SCAN", "starting_structure": "a measured one from the Crystallography Open Database", "slab": {"atoms": 30, "thickness_A": 14.7, "surface_cell": {"a": 4.15, "b": 8.29, "gamma": 90.0}}}, "values": {"surface_energy_J_per_m2": 1.74, "work_function_eV": 3.19, "tensile_surface_stress_averaged_over_directions_N_per_m": 1.7, "outer_atoms_move_out_from_slab_middle_A": {"Tm": -0.38}}, "ground_state": {"method": "r²SCAN", "program": "our DFT code", "energy_above_hull_meV_per_atom": 65, "magnetic_order_without_4f_moments": "none"}, "notes_on_the_results": {"notes": ["Another cut of this face gives 1.73 J/m², as the mean of its two sides.", "The remaining notes are on the crystal's structure and ground state.", "The crystal lies 65 meV per atom above another structure of this formula, one built by analogy with a form of ErPt₂Si₂, in space group P4/nmm."]}, "run_times": {"this_property": ["The learned potential PET-OMat, first guess at the structure, which DFT may not use (5 atoms): 8 s on 4 vCPUs (Intel Xeon).", "The learned potential PET-OMat, screening and relaxations of candidate slabs, 3 runs (at most 112 atoms): from 38 s (1 face) to 2.7 min (12 faces) on 16 vCPUs (AMD EPYC), summing to 4.0 min.", "Our DFT code, r²SCAN relaxation in a fixed cell, 5 runs (cell with vacuum): from 19 s (15 atoms, 81 k-points, 4 steps) to 2.2 min (40 atoms, 36 k-points, 7 steps) on 16 vCPUs (Intel Xeon), summing to 6.2 min.", "Our DFT code, r²SCAN single point, 6 runs: from 22 s (10 atoms, 1,428 k-points) to 1.9 min (30 atoms, 98 k-points, cell with vacuum) on 16 vCPUs (Intel Xeon), summing to 7.0 min.", "Our DFT code, r²SCAN single point, 4 runs: from 16 s (5 atoms, 14×14×14 k-mesh) to 73 s (5 atoms, 2,548 k-points) on 4 vCPUs (Intel Xeon), summing to 3.2 min.", "Together these used 4.8 vCPU-hours.", "These runs were for 5 cuts of its faces together."]}}